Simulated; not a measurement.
{"material": "PtZn on 4H-SiC(0001)", "family": "contacts to silicon carbide", "design": {"semiconductor": "4H-SiC", "face": "(0001)", "contact": "PtZn"}, "name": "PtZn on 4H-SiC(0001)", "semiconductor": "4H-SiC", "semiconductor_face": "(0001)", "contact": "PtZn", "contact_structure": "relaxed from COD 1522602", "contact_space_group": "P4/mmm", "spin": "none, so any magnetic order is left out", "terminating_element": null, "segregated_element": null, "method": "Periodic cells of alternating semiconductor and contact, each with two interfaces and its own orientation of the contact, which takes the strain. The learned potential PET-MAD chose each cell's endings and arrangement. Our DFT code then relaxed all but the semiconductor's middle in r²SCAN (PAW, 480 eV). A barrier joins r²SCAN's Fermi level to the bulk's HSE06 band edges through the electrostatic potential in that middle, with spin–orbit coupling in the valence edge. It is the named face's, and the interface energy is the mean of that face's and the opposite one's. The interface energy is against the bulk semiconductor and the strained contact, whose strain energy is the learned potential's, at the chemical potentials given, which are in the middle of any range that is left free, and against the pure element for any added atoms. That with no reservoir has each cell at the potentials that favour it least, of those that the two crystals allow. A relaxation has settled once its forces are under 0.12 eV/Å and the next step promises under 0.03 eV, or once they are under 0.35 eV/Å and two steps have gained under 0.03 eV.", "check_against_measurements": {"summary": "This method failed its comparison with measurements on such contacts. Against 8 published barriers of cleanly laid or reacted contacts on bare 6H-SiC, it was 0.39 eV off (root mean square), and 0.18 eV too high on average. Seven more, on oxygen-covered 3C-SiC, were 0.71 eV too low. Over all 15, the difference between two contacts was 0.51 eV off, which is worse than the 0.41 eV of predicting none, and had the right sign in only 12 of 23 pairs that differ by 0.2 eV or more. Most compounds, and interface energies, are unchecked. The calculated gaps are 0.11 to 0.14 eV under the measured ones in Hara's thesis (Kyoto University). So these values are this method's, and aren't known to be a real contact's.", "properties": {}}, "notes": ["on this polar face the barrier is rough, as the potential's slope in the semiconductor's middle is followed in a straight line to the face", "every interface is clean and at 0 K; the search lets the outer 3 to 4 Å of each crystal mix, which for a reactive metal can take up most or all of the contact, as that may be only 11 Å thick", "the search is short and can miss the lowest arrangement, and the barriers have no image lowering or band bending", "the k-mesh is shifted to leave out the zone's centre, so states at a band's very edge aren't sampled; a negative barrier means that the Fermi level lies in the band, and its size is rough", "VASP supplied the band edges' small steps from the k-mesh to the true extrema, and the spin–orbit shift", "the search could add or remove outer atoms, so the element that meets the contact needn't be the one that usually ends this face"], "electron_barrier_eV": 1.81, "hole_barrier_eV": 1.33, "hse06_band_gap_eV": 3.14, "interface_energy_J_per_m2": 1.27, "interface_energy_with_no_reservoir_J_per_m2": 2.11, "values_are": "means over the cells", "cells_without_a_result": 0, "barrier_standard_error_eV": 0.14, "barrier_standard_error_is": "from the 0.27 eV by which such a contact's cells usually scatter", "chemical_potentials_against_the_elements_eV": {"Si": -0.36, "C": -0.36, "Pt": -0.63, "Zn": -0.63}, "cells": [{"contact_face": "(110)", "contact_strains_percent": [1.5, 0.8], "area_angstrom2": 57.4, "formula": "C63Pt29Si70Zn24", "electron_barrier_eV": 1.76, "hole_barrier_eV": 1.37, "interface_energy_J_per_m2": 1.48, "rough_electron_barrier_at_the_opposite_face_eV": 1.37, "k_mesh": [4, 4, 1], "largest_force_eV_per_angstrom": 0.038, "relaxation_settled": true, "thickest_mixed_layer_angstrom": 0.0, "contact_atoms": 53, "contact_atoms_over_3.6_angstrom_from_the_semiconductors": 36, "structure_from_the_learned_potential": {"lattice_angstrom": [[-1.538, 7.991, 0.0], [-6.152, -5.327, 0.0], [1.446, 1.424, 38.522]], "species": ["Zn", "Zn", "Pt", "Zn", "Pt", "Pt", "Pt", "Zn", "Zn", "Pt", "Pt", "Pt", "Pt", "Si", "Si", "Si", "Si", "Si", "Si", "Si", "C", "C", "C", "C", "C", "C", "C", "Si", "Si", "Si", "Si", "Si", "Si", "Si", "C", "C", "C", "C", "C", "C", "C", "Si", "Si", "Si", "Si", "Si", "Si", "Si", "C", "C", "C", "C", "C", "C", "C", "Si", "Si", "Si", "Si", "Si", "Si", "Si", "C", "C", "C", "C", "C", "C", "C", "Si", "Si", "Si", "Si", "Si", "Si", "Si", "C", "C", "C", "C", "C", "C", "C", "Si", "Si", "Si", "Si", "Si", "Si", "Si", "C", "C", "C", "C", "C", "C", "C", "Si", "Si", "Si", "Si", "Si", "Si", "Si", "C", "C", "C", "C", "C", "C", "C", "Si", "Si", "Si", "Si", "Si", "Si", "Si", "C", "C", "C", "C", "C", "C", "C", "Si", "Si", "Si", "Si", "Si", "Si", "Si", "C", "C", "C", "C", "C", "C", "C", "Si", "Si", "Si", "Si", "Si", "Si", "Si", "Pt", "Pt", "Zn", "Pt", "Pt", "Zn", "Pt", "Zn", "Zn", "Pt", "Zn", "Zn", "Pt", "Pt", "Pt", "Zn", "Pt", "Zn", "Pt", "Zn", "Pt", "Zn", "Pt", "Zn", "Pt", "Zn", "Pt", "Zn", "Pt", "Zn", "Pt", "Zn", "Pt", "Zn", "Pt", "Zn", "Pt", "Zn", "Pt", "Zn"], "cartesian_positions_angstrom": [[-5.947, -4.66, -15.801], [-6.536, -0.731, -15.803], [-5.435, 1.612, -15.784], [-3.116, -0.156, -15.701], [-4.482, -2.428, -15.764], [-1.866, 2.39, -15.743], [-2.511, 6.316, -15.692], [-3.928, 4.035, -15.597], [-3.744, 1.707, -13.993], [-5.973, 3.565, -13.726], [-1.785, 4.474, -13.691], [-4.867, -0.661, -13.659], [-1.338, 0.637, -13.658], [-1.883, 2.575, -12.365], [-4.345, -2.572, -12.364], [-2.908, -0.445, -12.312], [-7.42, 2.393, -12.253], [-6.443, 0.252, -12.242], [-3.337, 5.302, -12.144], [-4.341, 3.094, -12.12], [-1.562, 2.646, -10.469], [-4.609, -2.653, -10.462], [-3.064, -0.031, -10.447], [-7.662, 2.66, -10.391], [-6.178, 0.002, -10.38], [-4.63, 2.678, -10.325], [-3.066, 5.336, -10.292], [-6.153, -3.549, -9.839], [-4.621, -0.886, -9.806], [-3.082, 1.752, -9.793], [-1.544, 4.418, -9.761], [-1.52, -0.878, -9.741], [-6.153, 1.772, -9.725], [-4.624, 4.458, -9.71], [-6.151, -3.547, -7.922], [-4.612, -0.889, -7.905], [-3.074, 1.762, -7.897], [-1.539, 4.422, -7.876], [-1.533, -0.878, -7.863], [-6.152, 1.772, -7.853], [-4.627, 4.446, -7.843], [-6.146, -1.781, -7.255], [-1.531, 0.896, -7.248], [-4.61, 0.881, -7.243], [-3.08, 3.54, -7.242], [-6.164, 3.553, -7.236], [-1.539, 6.206, -7.235], [-3.078, -1.766, -7.235], [-1.534, 0.893, -5.354], [-3.077, 3.547, -5.351], [-6.148, -1.778, -5.358], [-1.539, 6.21, -5.347], [-3.076, -1.771, -5.346], [-4.611, 0.885, -5.352], [-6.158, 3.552, -5.346], [-6.152, -3.55, -4.72], [-1.537, 4.435, -4.724], [-4.615, -0.888, -4.721], [-6.152, 1.774, -4.724], [-1.537, -0.886, -4.723], [-3.075, 1.773, -4.722], [-4.615, 4.44, -4.724], [-6.152, -3.552, -2.836], [-1.538, 4.44, -2.836], [-4.614, -0.888, -2.836], [-6.152, 1.776, -2.836], [-1.538, -0.888, -2.836], [-3.076, 1.776, -2.836], [-4.614, 4.44, -2.836], [-4.614, -2.664, -2.205], [-6.152, 0.0, -2.205], [-3.076, 0.0, -2.205], [-4.614, 2.664, -2.205], [0.0, 0.0, -2.205], [-1.538, 2.664, -2.205], [-3.076, 5.327, -2.205], [-4.614, -2.664, -0.312], [-6.152, 0.0, -0.312], [-3.076, 0.0, -0.312], [-4.614, 2.664, -0.312], [0.0, 0.0, -0.312], [-1.538, 2.664, -0.312], [-3.076, 5.327, -0.312], [-6.152, -3.552, 0.312], [-1.538, 4.44, 0.312], [-4.614, -0.888, 0.312], [-6.152, 1.776, 0.312], [-1.538, -0.888, 0.312], [-3.076, 1.776, 0.312], [-4.614, 4.44, 0.312], [-6.152, -3.552, 2.199], [-1.538, 4.44, 2.199], [-4.614, -0.888, 2.199], [-6.152, 1.776, 2.199], [-1.538, -0.888, 2.199], [-3.076, 1.776, 2.199], [-4.614, 4.44, 2.199], [-1.538, 0.888, 2.83], [-3.076, 3.552, 2.83], [-6.152, -1.776, 2.83], [-1.538, 6.215, 2.83], [-3.076, -1.776, 2.83], [-4.614, 0.888, 2.83], [-6.152, 3.552, 2.83], [-1.54, 0.89, 4.731], [-3.079, 3.552, 4.726], [-6.152, -1.775, 4.722], [-1.532, 6.215, 4.724], [-3.07, -1.781, 4.721], [-4.609, 0.891, 4.726], [-6.155, 3.558, 4.728], [-6.158, -3.546, 5.359], [-1.542, 4.435, 5.347], [-4.607, -0.892, 5.333], [-6.146, 1.784, 5.345], [-1.534, -0.89, 5.346], [-3.076, 1.783, 5.364], [-4.615, 4.437, 5.359], [-4.602, -0.895, 7.211], [-1.531, -0.889, 7.228], [-6.146, 1.787, 7.229], [-1.543, 4.432, 7.234], [-6.163, -3.542, 7.256], [-4.613, 4.434, 7.256], [-3.079, 1.789, 7.267], [-6.144, -0.002, 7.798], [-3.069, 0.001, 7.847], [-7.687, 2.667, 7.866], [-4.614, -2.666, 7.873], [-3.072, 5.329, 7.874], [-4.623, 2.666, 7.919], [-1.545, 2.673, 7.923], [-6.128, -0.012, 9.652], [-3.071, 0.004, 9.727], [-7.69, 2.665, 9.75], [-3.062, 5.339, 9.766], [-4.614, -2.67, 9.771], [-4.647, 2.661, 9.86], [-1.556, 2.683, 9.872], [-4.608, -0.875, 10.304], [-1.54, -0.871, 10.404], [-6.22, 1.698, 10.412], [-1.494, 4.528, 10.425], [-6.142, -3.566, 10.473], [-4.6, 4.479, 10.473], [-3.11, 1.737, 10.491], [-6.882, 0.37, 12.516], [-1.383, -0.662, 12.685], [-4.789, -1.249, 12.777], [-4.412, 4.979, 12.787], [-3.429, 1.12, 12.785], [-5.586, 2.682, 12.831], [-6.067, -3.6, 12.825], [-2.131, 3.391, 12.845], [-2.51, 5.445, 14.681], [-6.542, -1.564, 14.768], [-5.218, 0.725, 14.778], [-1.723, 1.354, 14.756], [-3.874, 3.061, 14.834], [-7.266, 2.387, 14.845], [-3.161, -0.946, 14.843], [-4.44, -3.256, 14.864], [-6.954, 0.389, 16.79], [-5.581, 2.724, 16.83], [-6.192, -3.59, 16.782], [-4.832, -1.261, 16.825], [-4.21, 5.055, 16.794], [-1.366, -0.609, 16.779], [-3.464, 1.062, 16.794], [-2.122, 3.403, 16.77], [-6.56, -1.598, 18.801], [-5.203, 0.728, 18.795], [-7.34, 2.403, 18.785], [-4.433, -3.261, 18.785], [-3.84, 3.051, 18.797], [-2.508, 5.389, 18.802], [-3.068, -0.943, 18.797], [-1.745, 1.4, 18.776], [-6.206, -3.581, 20.785], [-4.803, -1.265, 20.783], [-6.939, 0.403, 20.796], [-5.626, 2.721, 20.746], [-3.42, 1.055, 20.775], [-2.146, 3.403, 20.854], [-4.238, 5.035, 20.778], [-1.32, -0.62, 20.834]]}, "structure_relaxed_in_r2scan": {"lattice_angstrom": [[-1.538, 7.991, 0.0], [-6.152, -5.327, 0.0], [1.448, 1.411, 38.456]], "species": ["Zn", "Zn", "Pt", "Zn", "Pt", "Pt", "Pt", "Zn", "Zn", "Pt", "Pt", "Pt", "Pt", "Si", "Si", "Si", "Si", "Si", "Si", "Si", "C", "C", "C", "C", "C", "C", "C", "Si", "Si", "Si", "Si", "Si", "Si", "Si", "C", "C", "C", "C", "C", "C", "C", "Si", "Si", "Si", "Si", "Si", "Si", "Si", "C", "C", "C", "C", "C", "C", "C", "Si", "Si", "Si", "Si", "Si", "Si", "Si", "C", "C", "C", "C", "C", "C", "C", "Si", "Si", "Si", "Si", "Si", "Si", "Si", "C", "C", "C", "C", "C", "C", "C", "Si", "Si", "Si", "Si", "Si", "Si", "Si", "C", "C", "C", "C", "C", "C", "C", "Si", "Si", "Si", "Si", "Si", "Si", "Si", "C", "C", "C", "C", "C", "C", "C", "Si", "Si", "Si", "Si", "Si", "Si", "Si", "C", "C", "C", "C", "C", "C", "C", "Si", "Si", "Si", "Si", "Si", "Si", "Si", "C", "C", "C", "C", "C", "C", "C", "Si", "Si", "Si", "Si", "Si", "Si", "Si", "Pt", "Pt", "Zn", "Pt", "Pt", "Zn", "Pt", "Zn", "Zn", "Pt", "Zn", "Zn", "Pt", "Pt", "Pt", "Zn", "Pt", "Zn", "Pt", "Zn", "Pt", "Zn", "Pt", "Zn", "Pt", "Zn", "Pt", "Zn", "Pt", "Zn", "Pt", "Zn", "Pt", "Zn", "Pt", "Zn", "Pt", "Zn", "Pt", "Zn"], "cartesian_positions_angstrom": [[-5.956, -4.669, -15.809], [-6.545, -0.717, -15.8], [-5.426, 1.606, -15.764], [-3.112, -0.173, -15.691], [-4.524, -2.433, -15.732], [-1.871, 2.395, -15.71], [-2.498, 6.325, -15.668], [-3.936, 4.059, -15.545], [-3.732, 1.712, -13.969], [-6.006, 3.577, -13.732], [-1.792, 4.463, -13.691], [-4.853, -0.649, -13.671], [-1.337, 0.623, -13.647], [-1.85, 2.566, -12.369], [-4.316, -2.572, -12.354], [-2.92, -0.438, -12.3], [-7.413, 2.381, -12.248], [-6.432, 0.252, -12.245], [-3.326, 5.326, -12.152], [-4.364, 3.102, -12.132], [-1.56, 2.644, -10.468], [-4.602, -2.658, -10.45], [-3.066, -0.037, -10.433], [-7.662, 2.655, -10.39], [-6.175, -0.004, -10.384], [-4.619, 2.682, -10.329], [-3.07, 5.334, -10.29], [-6.151, -3.552, -9.843], [-4.625, -0.893, -9.801], [-3.077, 1.75, -9.792], [-1.544, 4.419, -9.765], [-1.518, -0.881, -9.735], [-6.152, 1.771, -9.733], [-4.62, 4.458, -9.7], [-6.152, -3.545, -7.92], [-4.614, -0.889, -7.898], [-3.074, 1.764, -7.893], [-1.54, 4.423, -7.876], [-1.533, -0.877, -7.858], [-6.15, 1.773, -7.856], [-4.627, 4.448, -7.838], [-6.149, -1.781, -7.256], [-1.531, 0.897, -7.249], [-4.611, 0.882, -7.247], [-3.079, 3.543, -7.245], [-6.165, 3.554, -7.24], [-1.538, 6.207, -7.24], [-3.079, -1.764, -7.235], [-1.535, 0.894, -5.353], [-3.078, 3.548, -5.351], [-6.149, -1.777, -5.357], [-1.54, 6.21, -5.348], [-3.077, -1.77, -5.345], [-4.612, 0.886, -5.352], [-6.16, 3.552, -5.347], [-6.152, -3.549, -4.721], [-1.538, 4.436, -4.725], [-4.615, -0.888, -4.722], [-6.153, 1.774, -4.725], [-1.537, -0.885, -4.724], [-3.076, 1.775, -4.724], [-4.616, 4.44, -4.726], [-6.152, -3.552, -2.836], [-1.538, 4.44, -2.836], [-4.614, -0.888, -2.836], [-6.152, 1.776, -2.836], [-1.538, -0.888, -2.836], [-3.076, 1.776, -2.836], [-4.614, 4.44, -2.836], [-4.614, -2.664, -2.205], [-6.152, 0.0, -2.205], [-3.076, 0.0, -2.205], [-4.614, 2.664, -2.205], [0.0, 0.0, -2.205], [-1.538, 2.664, -2.205], [-3.076, 5.327, -2.205], [-4.614, -2.664, -0.312], [-6.152, 0.0, -0.312], [-3.076, 0.0, -0.312], [-4.614, 2.664, -0.312], [0.0, 0.0, -0.312], [-1.538, 2.664, -0.312], [-3.076, 5.327, -0.312], [-6.152, -3.552, 0.312], [-1.538, 4.44, 0.312], [-4.614, -0.888, 0.312], [-6.152, 1.776, 0.312], [-1.538, -0.888, 0.312], [-3.076, 1.776, 0.312], [-4.614, 4.44, 0.312], [-6.152, -3.552, 2.199], [-1.538, 4.44, 2.199], [-4.614, -0.888, 2.199], [-6.152, 1.776, 2.199], [-1.538, -0.888, 2.199], [-3.076, 1.776, 2.199], [-4.614, 4.44, 2.199], [-1.538, 0.888, 2.83], [-3.076, 3.552, 2.83], [-6.152, -1.776, 2.83], [-1.538, 6.215, 2.83], [-3.076, -1.776, 2.83], [-4.614, 0.888, 2.83], [-6.152, 3.552, 2.83], [-1.542, 0.896, 4.73], [-3.081, 3.555, 4.725], [-6.154, -1.771, 4.721], [-1.536, 6.219, 4.724], [-3.071, -1.776, 4.72], [-4.612, 0.894, 4.726], [-6.157, 3.562, 4.727], [-6.159, -3.541, 5.362], [-1.543, 4.439, 5.348], [-4.608, -0.888, 5.337], [-6.149, 1.788, 5.348], [-1.536, -0.883, 5.348], [-3.079, 1.787, 5.367], [-4.617, 4.442, 5.36], [-4.606, -0.886, 7.211], [-1.536, -0.878, 7.231], [-6.152, 1.796, 7.231], [-1.545, 4.442, 7.233], [-6.164, -3.532, 7.259], [-4.617, 4.444, 7.257], [-3.083, 1.796, 7.271], [-6.147, 0.008, 7.804], [-3.075, 0.009, 7.854], [-7.692, 2.679, 7.873], [-4.617, -2.653, 7.88], [-3.076, 5.34, 7.872], [-4.629, 2.676, 7.923], [-1.548, 2.684, 7.926], [-6.13, 0.002, 9.655], [-3.077, 0.012, 9.738], [-7.698, 2.683, 9.759], [-3.068, 5.351, 9.761], [-4.616, -2.652, 9.783], [-4.65, 2.675, 9.866], [-1.556, 2.696, 9.88], [-4.618, -0.855, 10.323], [-1.547, -0.863, 10.392], [-6.229, 1.711, 10.413], [-1.499, 4.543, 10.423], [-6.144, -3.546, 10.486], [-4.602, 4.488, 10.481], [-3.115, 1.752, 10.497], [-6.873, 0.371, 12.545], [-1.38, -0.677, 12.676], [-4.797, -1.297, 12.765], [-4.37, 4.964, 12.799], [-3.406, 1.085, 12.78], [-5.57, 2.678, 12.804], [-6.091, -3.644, 12.842], [-2.119, 3.38, 12.814], [-2.49, 5.419, 14.682], [-6.549, -1.584, 14.758], [-5.209, 0.703, 14.75], [-1.727, 1.336, 14.773], [-3.855, 3.034, 14.814], [-7.256, 2.36, 14.838], [-3.144, -0.963, 14.816], [-4.428, -3.282, 14.854], [-6.939, 0.361, 16.778], [-5.576, 2.709, 16.813], [-6.177, -3.605, 16.771], [-4.817, -1.282, 16.794], [-4.195, 5.034, 16.778], [-1.363, -0.626, 16.759], [-3.481, 1.053, 16.781], [-2.117, 3.378, 16.76], [-6.546, -1.609, 18.762], [-5.208, 0.714, 18.773], [-7.343, 2.386, 18.755], [-4.422, -3.277, 18.761], [-3.833, 3.038, 18.766], [-2.502, 5.37, 18.776], [-3.066, -0.96, 18.762], [-1.741, 1.383, 18.742], [-6.214, -3.587, 20.735], [-4.809, -1.285, 20.747], [-6.946, 0.397, 20.755], [-5.624, 2.706, 20.705], [-3.418, 1.039, 20.725], [-2.139, 3.396, 20.827], [-4.219, 5.013, 20.743], [-1.328, -0.637, 20.816]]}}, {"contact_face": "(110)", "contact_strains_percent": [6.5, -3.9], "area_angstrom2": 57.4, "formula": "C63Pt27Si71Zn25", "electron_barrier_eV": 1.7, "hole_barrier_eV": 1.44, "interface_energy_J_per_m2": 1.5, "rough_electron_barrier_at_the_opposite_face_eV": 1.12, "k_mesh": [6, 4, 1], "largest_force_eV_per_angstrom": 0.052, "relaxation_settled": true, "thickest_mixed_layer_angstrom": 0.1, "contact_atoms": 52, "contact_atoms_over_3.6_angstrom_from_the_semiconductors": 33, "structure_from_the_learned_potential": {"lattice_angstrom": [[0.0, 5.327, 0.0], [-10.765, -2.664, 0.0], [-4.752, -2.713, 38.635]], "species": ["Pt", "Zn", "Zn", "Pt", "Zn", "Zn", "Zn", "Zn", "Pt", "Pt", "Pt", "Pt", "Pt", "Si", "Si", "Si", "Si", "Si", "Si", "Si", "C", "C", "C", "C", "C", "C", "C", "Si", "Si", "Si", "Si", "Si", "Si", "Si", "C", "C", "C", "C", "C", "C", "C", "Si", "Si", "Si", "Si", "Si", "Si", "Si", "C", "C", "C", "C", "C", "C", "C", "Si", "Si", "Si", "Si", "Si", "Si", "Si", "C", "C", "C", "C", "C", "C", "C", "Si", "Si", "Si", "Si", "Si", "Si", "Si", "C", "C", "C", "C", "C", "C", "C", "Si", "Si", "Si", "Si", "Si", "Si", "Si", "C", "C", "C", "C", "C", "C", "C", "Si", "Si", "Si", "Si", "Si", "Si", "Si", "C", "C", "C", "C", "C", "C", "C", "Si", "Si", "Si", "Si", "Si", "Si", "Si", "C", "C", "C", "C", "C", "C", "C", "Si", "Si", "Si", "Si", "Si", "Si", "Si", "C", "C", "C", "C", "C", "C", "C", "Si", "Si", "Si", "Si", "Si", "Si", "Si", "Pt", "Pt", "Si", "Pt", "Zn", "Zn", "Pt", "Zn", "Pt", "Pt", "Pt", "Pt", "Zn", "Zn", "Zn", "Zn", "Pt", "Pt", "Pt", "Pt", "Zn", "Zn", "Zn", "Zn", "Pt", "Pt", "Pt", "Pt", "Zn", "Zn", "Zn", "Zn", "Pt", "Pt", "Pt", "Pt", "Zn", "Zn", "Zn", "Zn"], "cartesian_positions_angstrom": [[-4.039, -0.914, -15.936], [-8.601, 2.583, -15.818], [-1.375, 3.585, -15.798], [-9.295, 0.031, -15.897], [-6.612, -0.305, -15.804], [-3.407, 1.693, -15.751], [-0.354, 0.75, -15.561], [-5.937, 2.35, -15.588], [-7.567, 1.163, -13.749], [-4.647, 0.796, -13.655], [-9.39, -1.768, -13.615], [-10.782, 0.867, -13.61], [-3.066, 3.413, -13.612], [-2.869, 0.042, -12.301], [-9.052, 0.061, -12.259], [-6.236, -0.257, -12.274], [-4.827, 2.72, -12.28], [-1.516, 2.372, -12.246], [-7.489, 2.952, -12.246], [-0.301, 0.084, -12.232], [-3.079, -0.012, -10.411], [-9.207, 0.014, -10.392], [-4.628, 2.654, -10.404], [-1.534, 2.641, -10.385], [-7.684, 2.684, -10.386], [-6.156, -0.002, -10.395], [-0.017, 5.325, -10.378], [-9.226, 1.792, -9.78], [-4.616, -0.892, -9.779], [-10.756, -0.888, -9.759], [-3.083, 1.763, -9.775], [-6.157, 1.771, -9.765], [-1.549, 4.424, -9.762], [-7.68, -0.879, -9.733], [-9.227, 1.78, -7.888], [-4.614, -0.892, -7.889], [-10.758, -0.886, -7.877], [-3.081, 1.77, -7.887], [-6.154, 1.772, -7.88], [-1.542, 4.432, -7.878], [-7.69, -0.885, -7.86], [-1.539, 0.886, -7.247], [-10.764, 0.89, -7.243], [-4.615, 0.882, -7.244], [-3.079, 3.546, -7.244], [-6.149, 3.549, -7.24], [-9.226, -1.776, -7.235], [-7.691, 0.892, -7.236], [-1.538, 0.887, -5.355], [-9.227, -1.777, -5.347], [-10.764, 0.888, -5.352], [-6.15, 3.55, -5.35], [-7.691, 0.89, -5.348], [-3.076, 3.55, -5.353], [-4.613, 0.886, -5.352], [-10.766, -0.888, -4.723], [-7.688, -0.888, -4.722], [-9.228, 1.776, -4.72], [-4.613, -0.889, -4.722], [-6.151, 1.774, -4.722], [-1.538, 4.439, -4.724], [-3.076, 1.774, -4.724], [-10.765, -0.888, -2.836], [-7.69, -0.888, -2.836], [-9.227, 1.776, -2.836], [-4.614, -0.888, -2.836], [-6.152, 1.776, -2.836], [-1.538, 4.44, -2.836], [-3.076, 1.776, -2.836], [-9.227, 0.0, -2.205], [-6.152, 0.0, -2.205], [-7.69, 2.664, -2.205], [-3.076, 0.0, -2.205], [-4.614, 2.664, -2.205], [0.0, 0.0, -2.205], [-1.538, 2.664, -2.205], [-9.227, 0.0, -0.312], [-6.152, 0.0, -0.312], [-7.69, 2.664, -0.312], [-3.076, 0.0, -0.312], [-4.614, 2.664, -0.312], [0.0, 0.0, -0.312], [-1.538, 2.664, -0.312], [-10.765, -0.888, 0.312], [-7.69, -0.888, 0.312], [-9.227, 1.776, 0.312], [-4.614, -0.888, 0.312], [-6.152, 1.776, 0.312], [-1.538, 4.44, 0.312], [-3.076, 1.776, 0.312], [-10.765, -0.888, 2.199], [-7.69, -0.888, 2.199], [-9.227, 1.776, 2.199], [-4.614, -0.888, 2.199], [-6.152, 1.776, 2.199], [-1.538, 4.44, 2.199], [-3.076, 1.776, 2.199], [-1.538, 0.888, 2.83], [-9.227, -1.776, 2.83], [-10.765, 0.888, 2.83], [-6.152, 3.552, 2.83], [-7.69, 0.888, 2.83], [-3.076, 3.552, 2.83], [-4.614, 0.888, 2.83], [-1.532, 0.884, 4.726], [-9.226, -1.777, 4.734], [-10.758, 0.888, 4.729], [-6.157, 3.554, 4.726], [-7.69, 0.883, 4.73], [-3.077, 3.553, 4.717], [-4.615, 0.895, 4.721], [-10.763, -0.886, 5.357], [-7.692, -0.891, 5.369], [-9.219, 1.775, 5.362], [-4.617, -0.881, 5.333], [-6.158, 1.778, 5.349], [-1.538, 4.431, 5.345], [-3.07, 1.777, 5.337], [-4.617, -0.873, 7.209], [-3.069, 1.775, 7.22], [-1.542, 4.419, 7.23], [-6.161, 1.784, 7.239], [-10.761, -0.886, 7.252], [-9.212, 1.782, 7.263], [-7.695, -0.886, 7.276], [-4.61, 2.675, 7.811], [-3.073, -0.0, 7.842], [-0.01, 5.316, 7.844], [-6.149, 0.011, 7.868], [-1.54, 2.644, 7.892], [-9.232, 0.014, 7.908], [-7.678, 2.672, 7.93], [-4.603, 2.696, 9.665], [-0.039, 5.294, 9.704], [-3.072, -0.006, 9.721], [-6.129, 0.024, 9.758], [-9.239, 0.037, 9.828], [-1.546, 2.607, 9.829], [-7.658, 2.693, 9.895], [-4.595, -0.887, 10.343], [-3.164, 1.746, 10.403], [-1.572, 4.405, 10.425], [-10.734, -0.973, 10.43], [-6.035, 1.772, 10.447], [-9.275, 1.868, 10.466], [-7.662, -0.8, 10.49], [-4.642, 1.696, 12.519], [-10.007, -2.057, 12.563], [-4.246, -0.747, 12.68], [-7.522, -0.15, 12.756], [-1.898, 1.434, 12.79], [-7.31, 2.57, 12.789], [-1.772, 4.149, 12.772], [-10.004, 0.614, 12.785], [-5.65, 3.686, 14.474], [-0.542, 2.335, 14.809], [-3.286, 0.265, 14.767], [-8.659, 1.605, 14.798], [-3.161, 2.894, 14.705], [-5.994, 0.983, 14.66], [-8.709, -1.099, 14.772], [-0.498, 5.03, 14.821], [-7.234, -0.03, 16.703], [-4.599, 1.934, 16.691], [-9.954, -1.998, 16.817], [-1.914, 3.943, 16.782], [-7.188, 2.684, 16.63], [-4.625, -0.749, 16.751], [-9.97, 0.668, 16.844], [-1.902, 1.273, 16.779], [-5.976, 3.616, 18.76], [-3.26, 0.235, 18.757], [-8.486, 1.736, 18.728], [-0.589, 2.284, 18.791], [-5.86, 0.982, 18.775], [-3.315, 2.886, 18.784], [-8.632, -0.951, 18.75], [-0.508, 4.968, 18.812], [-4.566, 1.918, 20.939], [-1.893, 3.852, 20.753], [-7.297, 0.02, 20.725], [-9.919, -1.86, 20.848], [-4.67, -0.751, 20.751], [-1.86, 1.162, 20.774], [-7.197, 2.691, 20.884], [-9.991, 0.758, 20.684]]}, "structure_relaxed_in_r2scan": {"lattice_angstrom": [[0.0, 5.327, 0.0], [-10.765, -2.664, 0.0], [-4.862, -2.698, 38.635]], "species": ["Pt", "Zn", "Zn", "Pt", "Zn", "Zn", "Zn", "Zn", "Pt", "Pt", "Pt", "Pt", "Pt", "Si", "Si", "Si", "Si", "Si", "Si", "Si", "C", "C", "C", "C", "C", "C", "C", "Si", "Si", "Si", "Si", "Si", "Si", "Si", "C", "C", "C", "C", "C", "C", "C", "Si", "Si", "Si", "Si", "Si", "Si", "Si", "C", "C", "C", "C", "C", "C", "C", "Si", "Si", "Si", "Si", "Si", "Si", "Si", "C", "C", "C", "C", "C", "C", "C", "Si", "Si", "Si", "Si", "Si", "Si", "Si", "C", "C", "C", "C", "C", "C", "C", "Si", "Si", "Si", "Si", "Si", "Si", "Si", "C", "C", "C", "C", "C", "C", "C", "Si", "Si", "Si", "Si", "Si", "Si", "Si", "C", "C", "C", "C", "C", "C", "C", "Si", "Si", "Si", "Si", "Si", "Si", "Si", "C", "C", "C", "C", "C", "C", "C", "Si", "Si", "Si", "Si", "Si", "Si", "Si", "C", "C", "C", "C", "C", "C", "C", "Si", "Si", "Si", "Si", "Si", "Si", "Si", "Pt", "Pt", "Si", "Pt", "Zn", "Zn", "Pt", "Zn", "Pt", "Pt", "Pt", "Pt", "Zn", "Zn", "Zn", "Zn", "Pt", "Pt", "Pt", "Pt", "Zn", "Zn", "Zn", "Zn", "Pt", "Pt", "Pt", "Pt", "Zn", "Zn", "Zn", "Zn", "Pt", "Pt", "Pt", "Pt", "Zn", "Zn", "Zn", "Zn"], "cartesian_positions_angstrom": [[-3.992, -0.95, -15.941], [-8.582, 2.641, -15.821], [-1.287, 3.62, -15.775], [-9.207, 0.048, -15.88], [-6.529, -0.262, -15.735], [-3.357, 1.65, -15.742], [-0.368, 0.846, -15.667], [-5.876, 2.404, -15.594], [-7.556, 1.276, -13.774], [-4.675, 0.737, -13.623], [-9.494, -1.768, -13.639], [-10.668, 0.801, -13.601], [-3.122, 3.358, -13.598], [-2.887, -0.017, -12.3], [-8.91, -0.008, -12.251], [-6.312, -0.199, -12.245], [-4.859, 2.66, -12.275], [-1.498, 2.446, -12.263], [-7.536, 3.015, -12.23], [-0.356, 0.02, -12.258], [-3.085, -0.014, -10.41], [-9.196, 0.006, -10.388], [-4.643, 2.652, -10.399], [-1.534, 2.639, -10.39], [-7.691, 2.696, -10.369], [-6.167, 0.006, -10.366], [-0.032, 5.319, -10.394], [-9.234, 1.791, -9.795], [-4.623, -0.888, -9.779], [-10.754, -0.894, -9.773], [-3.09, 1.762, -9.782], [-6.171, 1.776, -9.75], [-1.552, 4.421, -9.758], [-7.686, -0.878, -9.703], [-9.234, 1.78, -7.892], [-4.618, -0.893, -7.885], [-10.761, -0.889, -7.884], [-3.085, 1.771, -7.889], [-6.16, 1.775, -7.866], [-1.547, 4.432, -7.876], [-7.693, -0.885, -7.839], [-1.542, 0.887, -7.253], [-10.766, 0.887, -7.249], [-4.619, 0.883, -7.245], [-3.083, 3.546, -7.245], [-6.152, 3.55, -7.232], [-9.233, -1.78, -7.235], [-7.699, 0.895, -7.232], [-1.541, 0.888, -5.357], [-9.232, -1.778, -5.346], [-10.768, 0.887, -5.354], [-6.152, 3.552, -5.344], [-7.694, 0.892, -5.344], [-3.08, 3.549, -5.352], [-4.616, 0.886, -5.352], [-10.768, -0.888, -4.724], [-7.693, -0.888, -4.721], [-9.232, 1.775, -4.72], [-4.615, -0.889, -4.721], [-6.153, 1.776, -4.72], [-1.541, 4.439, -4.726], [-3.078, 1.774, -4.724], [-10.765, -0.888, -2.836], [-7.69, -0.888, -2.836], [-9.227, 1.776, -2.836], [-4.614, -0.888, -2.836], [-6.152, 1.776, -2.836], [-1.538, 4.44, -2.836], [-3.076, 1.776, -2.836], [-9.227, 0.0, -2.205], [-6.152, 0.0, -2.205], [-7.69, 2.664, -2.205], [-3.076, 0.0, -2.205], [-4.614, 2.664, -2.205], [0.0, 0.0, -2.205], [-1.538, 2.664, -2.205], [-9.227, 0.0, -0.312], [-6.152, 0.0, -0.312], [-7.69, 2.664, -0.312], [-3.076, 0.0, -0.312], [-4.614, 2.664, -0.312], [0.0, 0.0, -0.312], [-1.538, 2.664, -0.312], [-10.765, -0.888, 0.312], [-7.69, -0.888, 0.312], [-9.227, 1.776, 0.312], [-4.614, -0.888, 0.312], [-6.152, 1.776, 0.312], [-1.538, 4.44, 0.312], [-3.076, 1.776, 0.312], [-10.765, -0.888, 2.199], [-7.69, -0.888, 2.199], [-9.227, 1.776, 2.199], [-4.614, -0.888, 2.199], [-6.152, 1.776, 2.199], [-1.538, 4.44, 2.199], [-3.076, 1.776, 2.199], [-1.538, 0.888, 2.83], [-9.227, -1.776, 2.83], [-10.765, 0.888, 2.83], [-6.152, 3.552, 2.83], [-7.69, 0.888, 2.83], [-3.076, 3.552, 2.83], [-4.614, 0.888, 2.83], [-1.534, 0.882, 4.723], [-9.227, -1.779, 4.73], [-10.76, 0.885, 4.726], [-6.158, 3.551, 4.723], [-7.691, 0.882, 4.727], [-3.078, 3.548, 4.712], [-4.616, 0.892, 4.717], [-10.764, -0.889, 5.356], [-7.694, -0.893, 5.366], [-9.22, 1.773, 5.361], [-4.617, -0.884, 5.331], [-6.158, 1.776, 5.349], [-1.54, 4.426, 5.343], [-3.072, 1.773, 5.338], [-4.616, -0.882, 7.202], [-3.071, 1.768, 7.217], [-1.545, 4.412, 7.223], [-6.159, 1.776, 7.237], [-10.763, -0.894, 7.248], [-9.216, 1.776, 7.258], [-7.696, -0.891, 7.271], [-4.61, 2.67, 7.814], [-3.073, -0.009, 7.842], [-0.015, 5.308, 7.844], [-6.147, -0.001, 7.865], [-1.541, 2.636, 7.891], [-9.235, 0.008, 7.906], [-7.678, 2.665, 7.925], [-4.604, 2.684, 9.672], [-0.042, 5.283, 9.7], [-3.068, -0.022, 9.715], [-6.126, 0.003, 9.752], [-9.236, 0.027, 9.828], [-1.542, 2.596, 9.835], [-7.655, 2.684, 9.887], [-4.589, -0.9, 10.333], [-3.16, 1.727, 10.392], [-1.566, 4.396, 10.431], [-10.728, -0.989, 10.435], [-6.042, 1.752, 10.44], [-9.272, 1.86, 10.446], [-7.66, -0.813, 10.496], [-4.7, 1.632, 12.528], [-9.97, -2.002, 12.59], [-4.219, -0.772, 12.669], [-7.488, -0.132, 12.766], [-1.923, 1.454, 12.765], [-7.269, 2.58, 12.812], [-1.762, 4.172, 12.788], [-9.972, 0.667, 12.758], [-5.608, 3.726, 14.481], [-0.522, 2.355, 14.781], [-3.306, 0.264, 14.776], [-8.656, 1.63, 14.821], [-3.153, 2.883, 14.7], [-5.993, 1.023, 14.698], [-8.69, -1.07, 14.781], [-0.489, 5.044, 14.818], [-7.242, -0.019, 16.716], [-4.588, 1.95, 16.728], [-9.953, -1.984, 16.821], [-1.912, 3.945, 16.776], [-7.18, 2.701, 16.639], [-4.635, -0.737, 16.772], [-9.966, 0.674, 16.86], [-1.883, 1.279, 16.739], [-5.985, 3.6, 18.779], [-3.233, 0.287, 18.727], [-8.486, 1.766, 18.747], [-0.608, 2.276, 18.782], [-5.877, 0.967, 18.781], [-3.297, 2.935, 18.792], [-8.628, -0.93, 18.77], [-0.518, 4.964, 18.801], [-4.581, 1.97, 20.896], [-1.879, 3.878, 20.759], [-7.29, 0.022, 20.75], [-9.981, -1.874, 20.837], [-4.619, -0.691, 20.708], [-1.894, 1.186, 20.8], [-7.209, 2.703, 20.931], [-9.996, 0.736, 20.655]]}}, {"contact_face": "(101)", "contact_strains_percent": [2.6, -6.7], "area_angstrom2": 24.6, "formula": "C24Pt12Si28Zn9", "electron_barrier_eV": 1.72, "hole_barrier_eV": 1.42, "interface_energy_J_per_m2": 0.97, "rough_electron_barrier_at_the_opposite_face_eV": 1.15, "k_mesh": [6, 6, 1], "largest_force_eV_per_angstrom": 0.084, "relaxation_settled": true, "thickest_mixed_layer_angstrom": 0.0, "contact_atoms": 21, "contact_atoms_over_3.6_angstrom_from_the_semiconductors": 12, "structure_from_the_learned_potential": {"lattice_angstrom": [[0.0, 5.327, 0.0], [-4.614, -2.664, 0.0], [1.268, -0.551, 35.207]], "species": ["Zn", "Zn", "Pt", "Pt", "Pt", "Pt", "Si", "Si", "Si", "C", "C", "C", "Si", "Si", "Si", "C", "C", "C", "Si", "Si", "Si", "C", "C", "C", "Si", "Si", "Si", "C", "C", "C", "Si", "Si", "Si", "C", "C", "C", "Si", "Si", "Si", "C", "C", "C", "Si", "Si", "Si", "C", "C", "C", "Si", "Si", "Si", "C", "C", "C", "Si", "Si", "Si", "Zn", "Pt", "Pt", "Si", "Pt", "Pt", "Zn", "Zn", "Zn", "Zn", "Pt", "Pt", "Zn", "Zn", "Pt", "Pt"], "cartesian_positions_angstrom": [[-2.909, 2.656, -13.402], [-0.612, 4.067, -13.404], [-0.575, 1.405, -13.369], [-4.308, 2.497, -11.215], [-1.527, 3.013, -11.211], [-3.399, -0.19, -11.2], [-1.546, -0.547, -9.729], [-2.788, 1.598, -9.73], [-0.321, 1.589, -9.724], [-0.007, 1.77, -7.877], [-1.54, -0.877, -7.871], [-3.066, 1.766, -7.87], [-3.075, 3.549, -7.263], [-4.614, 0.887, -7.263], [-1.538, 0.886, -7.196], [-1.537, 0.888, -5.327], [-3.076, -1.776, -5.365], [-4.614, 0.887, -5.365], [-4.61, -0.886, -4.718], [-1.538, 4.435, -4.719], [-3.079, 1.777, -4.719], [-4.614, -0.888, -2.836], [-1.538, 4.44, -2.836], [-3.076, 1.776, -2.836], [-3.076, 0.0, -2.205], [0.0, 0.0, -2.205], [-1.538, 2.664, -2.205], [-3.076, 0.0, -0.312], [0.0, 0.0, -0.312], [-1.538, 2.664, -0.312], [-4.614, -0.888, 0.312], [-1.538, 4.44, 0.312], [-3.076, 1.776, 0.312], [-4.614, -0.888, 2.199], [-1.538, 4.44, 2.199], [-3.076, 1.776, 2.199], [-1.538, 0.888, 2.83], [-3.076, -1.776, 2.83], [-4.614, 0.888, 2.83], [-1.536, 0.888, 4.727], [-3.077, -1.772, 4.727], [-4.612, 0.89, 4.727], [-4.617, -0.884, 5.352], [-1.537, 4.437, 5.351], [-3.071, 1.78, 5.348], [-3.068, 1.783, 7.239], [-1.537, 4.434, 7.242], [-0.006, 1.781, 7.245], [-3.074, 0.005, 7.854], [-4.612, 2.664, 7.856], [-1.538, 2.667, 7.898], [-3.076, 0.006, 9.732], [-4.615, 2.663, 9.737], [-1.537, 2.672, 9.849], [-3.118, 1.754, 10.411], [-4.572, -0.912, 10.415], [-1.542, -0.832, 10.421], [-1.97, 2.544, 12.744], [-4.229, -1.1, 12.736], [-1.613, -0.287, 12.76], [-4.102, 1.275, 12.832], [-2.818, 1.482, 14.908], [-0.514, 2.835, 15.115], [-2.786, -1.161, 15.136], [-0.487, 0.202, 15.164], [-3.68, 0.38, 17.32], [-1.385, 1.704, 17.334], [-3.675, -2.29, 17.331], [-1.376, -0.947, 17.409], [-2.704, -1.258, 19.639], [-0.445, 0.045, 19.652], [-2.74, 1.402, 19.593], [-0.406, 2.687, 19.623]]}, "structure_relaxed_in_r2scan": {"lattice_angstrom": [[0.0, 5.327, 0.0], [-4.614, -2.664, 0.0], [1.203, -0.455, 35.199]], "species": ["Zn", "Zn", "Pt", "Pt", "Pt", "Pt", "Si", "Si", "Si", "C", "C", "C", "Si", "Si", "Si", "C", "C", "C", "Si", "Si", "Si", "C", "C", "C", "Si", "Si", "Si", "C", "C", "C", "Si", "Si", "Si", "C", "C", "C", "Si", "Si", "Si", "C", "C", "C", "Si", "Si", "Si", "C", "C", "C", "Si", "Si", "Si", "C", "C", "C", "Si", "Si", "Si", "Zn", "Pt", "Pt", "Si", "Pt", "Pt", "Zn", "Zn", "Zn", "Zn", "Pt", "Pt", "Zn", "Zn", "Pt", "Pt"], "cartesian_positions_angstrom": [[-2.907, 2.634, -13.412], [-0.608, 4.077, -13.418], [-0.559, 1.424, -13.34], [-4.313, 2.498, -11.219], [-1.538, 3.023, -11.209], [-3.417, -0.192, -11.195], [-1.552, -0.535, -9.734], [-2.783, 1.597, -9.73], [-0.326, 1.598, -9.723], [-0.012, 1.772, -7.874], [-1.544, -0.873, -7.873], [-3.07, 1.77, -7.869], [-3.079, 3.552, -7.268], [-4.618, 0.89, -7.268], [-1.544, 0.889, -7.196], [-1.538, 0.889, -5.324], [-3.077, -1.775, -5.362], [-4.615, 0.889, -5.362], [-4.61, -0.884, -4.724], [-1.539, 4.435, -4.724], [-3.081, 1.779, -4.724], [-4.614, -0.888, -2.836], [-1.538, 4.44, -2.836], [-3.076, 1.776, -2.836], [-3.076, 0.0, -2.205], [0.0, 0.0, -2.205], [-1.538, 2.664, -2.205], [-3.076, 0.0, -0.312], [0.0, 0.0, -0.312], [-1.538, 2.664, -0.312], [-4.614, -0.888, 0.312], [-1.538, 4.44, 0.312], [-3.076, 1.776, 0.312], [-4.614, -0.888, 2.199], [-1.538, 4.44, 2.199], [-3.076, 1.776, 2.199], [-1.538, 0.888, 2.83], [-3.076, -1.776, 2.83], [-4.614, 0.888, 2.83], [-1.538, 0.886, 4.721], [-3.078, -1.775, 4.721], [-4.612, 0.888, 4.721], [-4.618, -0.886, 5.351], [-1.538, 4.435, 5.349], [-3.072, 1.778, 5.35], [-3.07, 1.778, 7.235], [-1.538, 4.432, 7.234], [-0.007, 1.777, 7.237], [-3.076, -0.002, 7.856], [-4.615, 2.661, 7.858], [-1.539, 2.663, 7.901], [-3.085, -0.011, 9.726], [-4.625, 2.656, 9.732], [-1.54, 2.66, 9.848], [-3.127, 1.74, 10.39], [-4.575, -0.927, 10.437], [-1.552, -0.844, 10.423], [-1.936, 2.576, 12.749], [-4.228, -1.062, 12.766], [-1.566, -0.296, 12.745], [-4.03, 1.301, 12.753], [-2.835, 1.494, 14.859], [-0.54, 2.879, 15.14], [-2.808, -1.137, 15.129], [-0.488, 0.229, 15.168], [-3.698, 0.402, 17.312], [-1.398, 1.723, 17.325], [-3.685, -2.273, 17.352], [-1.392, -0.925, 17.433], [-2.681, -1.312, 19.676], [-0.408, 0.006, 19.685], [-2.706, 1.33, 19.565], [-0.385, 2.642, 19.616]]}}, {"contact_face": "(100)", "contact_strains_percent": [3.4, -6.7], "area_angstrom2": 57.4, "formula": "C63Pt30Si70Zn24", "electron_barrier_eV": 2.04, "hole_barrier_eV": 1.09, "interface_energy_J_per_m2": 1.15, "rough_electron_barrier_at_the_opposite_face_eV": 1.32, "k_mesh": [6, 4, 1], "largest_force_eV_per_angstrom": 0.071, "relaxation_settled": true, "thickest_mixed_layer_angstrom": 0.0, "contact_atoms": 54, "contact_atoms_over_3.6_angstrom_from_the_semiconductors": 34, "structure_from_the_learned_potential": {"lattice_angstrom": [[0.0, 5.327, 0.0], [-10.765, -2.664, 0.0], [-1.766, -1.813, 38.253]], "species": ["Pt", "Pt", "Pt", "Pt", "Pt", "Pt", "Zn", "Zn", "Zn", "Zn", "Zn", "Zn", "Pt", "Pt", "Pt", "Pt", "Pt", "Pt", "Si", "Si", "Si", "Si", "Si", "Si", "C", "C", "C", "C", "C", "C", "C", "Si", "Si", "Si", "Si", "Si", "Si", "Si", "C", "C", "C", "C", "C", "C", "C", "Si", "Si", "Si", "Si", "Si", "Si", "Si", "C", "C", "C", "C", "C", "C", "C", "Si", "Si", "Si", "Si", "Si", "Si", "Si", "C", "C", "C", "C", "C", "C", "C", "Si", "Si", "Si", "Si", "Si", "Si", "Si", "C", "C", "C", "C", "C", "C", "C", "Si", "Si", "Si", "Si", "Si", "Si", "Si", "C", "C", "C", "C", "C", "C", "C", "Si", "Si", "Si", "Si", "Si", "Si", "Si", "C", "C", "C", "C", "C", "C", "C", "Si", "Si", "Si", "Si", "Si", "Si", "Si", "C", "C", "C", "C", "C", "C", "C", "Si", "Si", "Si", "Si", "Si", "Si", "Si", "C", "C", "C", "C", "C", "C", "C", "Si", "Si", "Si", "Si", "Si", "Si", "Si", "Si", "Pt", "Pt", "Pt", "Pt", "Pt", "Pt", "Zn", "Zn", "Zn", "Zn", "Zn", "Zn", "Pt", "Pt", "Pt", "Pt", "Pt", "Pt", "Zn", "Zn", "Zn", "Zn", "Zn", "Zn", "Pt", "Pt", "Pt", "Pt", "Pt", "Pt", "Zn", "Zn", "Zn", "Zn", "Zn", "Zn"], "cartesian_positions_angstrom": [[-3.07, 0.847, -16.83], [-3.066, 3.501, -16.805], [-6.59, 3.514, -16.637], [-10.342, 0.85, -16.657], [-6.593, 0.843, -16.593], [-10.335, -1.821, -16.612], [-8.449, -0.471, -15.398], [-8.489, 2.19, -15.4], [-4.776, 2.113, -15.348], [-1.372, 2.113, -15.345], [-4.669, -0.44, -15.284], [-1.48, 4.892, -15.276], [-3.075, 3.274, -13.821], [-7.147, 0.88, -13.646], [-9.783, -1.785, -13.645], [-6.046, 3.543, -13.59], [-0.106, 3.543, -13.589], [-3.081, 0.424, -12.392], [-7.883, 2.729, -12.374], [-9.034, 0.059, -12.373], [-4.551, 2.376, -12.209], [-1.601, 2.373, -12.209], [-5.537, 0.03, -12.177], [-0.624, 0.027, -12.175], [-7.719, 2.66, -10.478], [-9.201, -0.004, -10.478], [-6.096, -0.016, -10.384], [-0.059, 5.31, -10.383], [-4.607, 2.667, -10.359], [-1.547, 2.666, -10.358], [-3.077, 0.004, -10.278], [-7.665, -0.891, -9.825], [-9.254, 1.772, -9.826], [-6.16, 1.772, -9.793], [-10.76, -0.892, -9.793], [-4.589, -0.898, -9.715], [-1.566, 4.428, -9.714], [-3.077, 1.764, -9.702], [-7.686, -0.893, -7.922], [-9.232, 1.77, -7.922], [-6.165, 1.777, -7.898], [-10.754, -0.887, -7.898], [-4.612, -0.894, -7.84], [-1.541, 4.433, -7.839], [-3.077, 1.786, -7.83], [-7.696, 0.882, -7.268], [-9.221, -1.781, -7.268], [-6.158, 3.548, -7.246], [-10.759, 0.884, -7.246], [-4.621, 0.89, -7.232], [-1.532, 0.89, -7.232], [-3.076, 3.553, -7.201], [-1.532, 0.89, -5.344], [-9.225, -1.781, -5.368], [-10.76, 0.886, -5.353], [-6.157, 3.549, -5.354], [-7.692, 0.883, -5.367], [-3.076, 3.555, -5.324], [-4.619, 0.89, -5.344], [-10.76, -0.889, -4.724], [-7.692, -0.89, -4.728], [-9.225, 1.773, -4.728], [-4.619, -0.887, -4.719], [-6.157, 1.774, -4.724], [-1.533, 4.44, -4.719], [-3.076, 1.776, -4.718], [-10.765, -0.888, -2.836], [-7.69, -0.888, -2.836], [-9.227, 1.776, -2.836], [-4.614, -0.888, -2.836], [-6.152, 1.776, -2.836], [-1.538, 4.44, -2.836], [-3.076, 1.776, -2.836], [-9.227, 0.0, -2.205], [-6.152, 0.0, -2.205], [-7.69, 2.664, -2.205], [-3.076, 0.0, -2.205], [-4.614, 2.664, -2.205], [0.0, 0.0, -2.205], [-1.538, 2.664, -2.205], [-9.227, 0.0, -0.312], [-6.152, 0.0, -0.312], [-7.69, 2.664, -0.312], [-3.076, 0.0, -0.312], [-4.614, 2.664, -0.312], [0.0, 0.0, -0.312], [-1.538, 2.664, -0.312], [-10.765, -0.888, 0.312], [-7.69, -0.888, 0.312], [-9.227, 1.776, 0.312], [-4.614, -0.888, 0.312], [-6.152, 1.776, 0.312], [-1.538, 4.44, 0.312], [-3.076, 1.776, 0.312], [-10.765, -0.888, 2.199], [-7.69, -0.888, 2.199], [-9.227, 1.776, 2.199], [-4.614, -0.888, 2.199], [-6.152, 1.776, 2.199], [-1.538, 4.44, 2.199], [-3.076, 1.776, 2.199], [-1.538, 0.888, 2.83], [-9.227, -1.776, 2.83], [-10.765, 0.888, 2.83], [-6.152, 3.552, 2.83], [-7.69, 0.888, 2.83], [-3.076, 3.552, 2.83], [-4.614, 0.888, 2.83], [-1.534, 0.894, 4.718], [-9.222, -1.78, 4.727], [-10.762, 0.889, 4.728], [-6.154, 3.553, 4.728], [-7.694, 0.884, 4.727], [-3.075, 3.558, 4.724], [-4.616, 0.894, 4.717], [-10.756, -0.891, 5.348], [-7.691, -0.889, 5.367], [-9.225, 1.774, 5.367], [-4.618, -0.878, 5.345], [-6.16, 1.772, 5.348], [-1.533, 4.45, 5.345], [-3.075, 1.776, 5.339], [-3.075, 1.778, 7.221], [-1.528, 4.458, 7.229], [-10.754, -0.897, 7.231], [-4.622, -0.869, 7.228], [-6.162, 1.766, 7.229], [-7.696, -0.891, 7.263], [-9.22, 1.773, 7.263], [-4.63, 2.677, 7.818], [-1.52, 2.677, 7.82], [-3.075, -0.005, 7.868], [-10.751, 2.664, 7.904], [-9.238, -0.003, 7.905], [-7.678, 2.66, 7.904], [-6.165, -0.0, 7.902], [-4.636, 2.692, 9.666], [-1.516, 2.693, 9.669], [-3.076, -0.002, 9.786], [-9.272, -0.016, 9.81], [-7.646, 2.648, 9.807], [-10.731, 2.652, 9.818], [-6.187, -0.012, 9.816], [-3.077, 1.824, 10.19], [-1.515, 4.433, 10.443], [-4.637, -0.896, 10.442], [-0.072, 1.763, 10.456], [-6.079, 1.762, 10.453], [-9.167, 1.756, 10.485], [-7.748, -0.909, 10.485], [-3.079, 2.6, 12.327], [-0.904, 1.61, 12.725], [-5.247, 1.604, 12.724], [-8.386, -0.985, 12.766], [-8.524, 1.679, 12.765], [-1.378, 4.296, 12.824], [-4.77, -1.035, 12.82], [-3.07, 0.48, 14.173], [-6.726, 3.032, 14.243], [-10.18, 0.369, 14.24], [-6.758, 0.312, 14.279], [-10.152, -2.354, 14.274], [-3.055, 3.144, 14.674], [-4.915, 1.699, 15.713], [-1.2, 1.691, 15.72], [-4.974, -0.94, 15.728], [-1.153, 4.38, 15.77], [-8.434, 1.686, 15.786], [-8.478, -0.979, 15.791], [-6.682, 3.028, 17.214], [-10.21, -2.294, 17.245], [-3.041, 0.366, 17.11], [-6.694, 0.373, 17.23], [-10.218, 0.362, 17.229], [-3.023, 3.026, 17.239], [-8.47, -0.969, 18.733], [-1.234, 1.694, 18.669], [-4.842, 1.7, 18.606], [-8.471, 1.696, 18.726], [-1.23, 4.362, 18.68], [-4.842, -0.959, 18.566], [-6.64, 3.033, 20.061], [-10.246, -2.298, 20.167], [-3.037, 0.362, 20.019], [-6.646, 0.363, 20.053], [-10.24, 0.365, 20.162], [-3.038, 3.035, 20.049]]}, "structure_relaxed_in_r2scan": {"lattice_angstrom": [[0.0, 5.327, 0.0], [-10.765, -2.664, 0.0], [-1.774, -1.819, 38.279]], "species": ["Pt", "Pt", "Pt", "Pt", "Pt", "Pt", "Zn", "Zn", "Zn", "Zn", "Zn", "Zn", "Pt", "Pt", "Pt", "Pt", "Pt", "Pt", "Si", "Si", "Si", "Si", "Si", "Si", "C", "C", "C", "C", "C", "C", "C", "Si", "Si", "Si", "Si", "Si", "Si", "Si", "C", "C", "C", "C", "C", "C", "C", "Si", "Si", "Si", "Si", "Si", "Si", "Si", "C", "C", "C", "C", "C", "C", "C", "Si", "Si", "Si", "Si", "Si", "Si", "Si", "C", "C", "C", "C", "C", "C", "C", "Si", "Si", "Si", "Si", "Si", "Si", "Si", "C", "C", "C", "C", "C", "C", "C", "Si", "Si", "Si", "Si", "Si", "Si", "Si", "C", "C", "C", "C", "C", "C", "C", "Si", "Si", "Si", "Si", "Si", "Si", "Si", "C", "C", "C", "C", "C", "C", "C", "Si", "Si", "Si", "Si", "Si", "Si", "Si", "C", "C", "C", "C", "C", "C", "C", "Si", "Si", "Si", "Si", "Si", "Si", "Si", "C", "C", "C", "C", "C", "C", "C", "Si", "Si", "Si", "Si", "Si", "Si", "Si", "Si", "Pt", "Pt", "Pt", "Pt", "Pt", "Pt", "Zn", "Zn", "Zn", "Zn", "Zn", "Zn", "Pt", "Pt", "Pt", "Pt", "Pt", "Pt", "Zn", "Zn", "Zn", "Zn", "Zn", "Zn", "Pt", "Pt", "Pt", "Pt", "Pt", "Pt", "Zn", "Zn", "Zn", "Zn", "Zn", "Zn"], "cartesian_positions_angstrom": [[-3.074, 0.857, -16.807], [-3.074, 3.517, -16.796], [-6.605, 3.524, -16.655], [-10.326, 0.866, -16.662], [-6.619, 0.854, -16.62], [-10.304, -1.812, -16.626], [-8.441, -0.456, -15.383], [-8.486, 2.203, -15.383], [-4.807, 2.113, -15.364], [-1.341, 2.118, -15.365], [-4.708, -0.433, -15.3], [-1.455, 4.9, -15.286], [-3.073, 3.263, -13.877], [-7.123, 0.902, -13.637], [-9.788, -1.759, -13.631], [-6.051, 3.542, -13.598], [-0.11, 3.548, -13.589], [-3.075, 0.376, -12.35], [-7.893, 2.743, -12.38], [-9.028, 0.09, -12.377], [-4.516, 2.386, -12.232], [-1.638, 2.386, -12.225], [-5.539, 0.008, -12.175], [-0.609, 0.018, -12.168], [-7.722, 2.666, -10.476], [-9.199, 0.003, -10.474], [-6.092, -0.019, -10.378], [-0.061, 5.312, -10.373], [-4.603, 2.658, -10.368], [-1.552, 2.66, -10.363], [-3.076, -0.003, -10.252], [-7.666, -0.888, -9.821], [-9.254, 1.776, -9.818], [-6.158, 1.771, -9.795], [-10.761, -0.89, -9.791], [-4.591, -0.906, -9.709], [-1.563, 4.423, -9.706], [-3.077, 1.761, -9.702], [-7.686, -0.892, -7.917], [-9.232, 1.772, -7.916], [-6.162, 1.777, -7.898], [-10.756, -0.886, -7.896], [-4.613, -0.9, -7.835], [-1.54, 4.428, -7.833], [-3.077, 1.784, -7.829], [-7.696, 0.884, -7.268], [-9.222, -1.78, -7.268], [-6.16, 3.546, -7.244], [-10.758, 0.884, -7.242], [-4.621, 0.886, -7.233], [-1.532, 0.887, -7.232], [-3.076, 3.551, -7.2], [-1.533, 0.888, -5.344], [-9.226, -1.781, -5.366], [-10.76, 0.884, -5.35], [-6.158, 3.547, -5.352], [-7.692, 0.882, -5.367], [-3.076, 3.553, -5.323], [-4.62, 0.888, -5.344], [-10.76, -0.891, -4.722], [-7.692, -0.891, -4.727], [-9.225, 1.773, -4.726], [-4.619, -0.889, -4.717], [-6.157, 1.773, -4.723], [-1.533, 4.438, -4.717], [-3.076, 1.774, -4.716], [-10.765, -0.888, -2.836], [-7.69, -0.888, -2.836], [-9.227, 1.776, -2.836], [-4.614, -0.888, -2.836], [-6.152, 1.776, -2.836], [-1.538, 4.44, -2.836], [-3.076, 1.776, -2.836], [-9.227, 0.0, -2.205], [-6.152, 0.0, -2.205], [-7.69, 2.664, -2.205], [-3.076, 0.0, -2.205], [-4.614, 2.664, -2.205], [0.0, 0.0, -2.205], [-1.538, 2.664, -2.205], [-9.227, 0.0, -0.312], [-6.152, 0.0, -0.312], [-7.69, 2.664, -0.312], [-3.076, 0.0, -0.312], [-4.614, 2.664, -0.312], [0.0, 0.0, -0.312], [-1.538, 2.664, -0.312], [-10.765, -0.888, 0.312], [-7.69, -0.888, 0.312], [-9.227, 1.776, 0.312], [-4.614, -0.888, 0.312], [-6.152, 1.776, 0.312], [-1.538, 4.44, 0.312], [-3.076, 1.776, 0.312], [-10.765, -0.888, 2.199], [-7.69, -0.888, 2.199], [-9.227, 1.776, 2.199], [-4.614, -0.888, 2.199], [-6.152, 1.776, 2.199], [-1.538, 4.44, 2.199], [-3.076, 1.776, 2.199], [-1.538, 0.888, 2.83], [-9.227, -1.776, 2.83], [-10.765, 0.888, 2.83], [-6.152, 3.552, 2.83], [-7.69, 0.888, 2.83], [-3.076, 3.552, 2.83], [-4.614, 0.888, 2.83], [-1.535, 0.892, 4.713], [-9.224, -1.78, 4.723], [-10.762, 0.888, 4.725], [-6.154, 3.552, 4.725], [-7.693, 0.884, 4.723], [-3.076, 3.556, 4.722], [-4.616, 0.892, 4.713], [-10.759, -0.892, 5.346], [-7.692, -0.889, 5.362], [-9.224, 1.774, 5.362], [-4.617, -0.879, 5.344], [-6.158, 1.772, 5.346], [-1.534, 4.448, 5.344], [-3.076, 1.775, 5.337], [-3.076, 1.776, 7.216], [-1.53, 4.454, 7.226], [-10.758, -0.897, 7.226], [-4.622, -0.872, 7.226], [-6.158, 1.767, 7.227], [-7.698, -0.891, 7.257], [-9.218, 1.773, 7.257], [-4.626, 2.676, 7.818], [-1.525, 2.675, 7.817], [-3.076, -0.006, 7.863], [-10.75, 2.662, 7.891], [-9.242, -0.004, 7.895], [-7.674, 2.66, 7.895], [-6.166, -0.001, 7.892], [-4.627, 2.689, 9.672], [-1.524, 2.688, 9.671], [-3.076, -0.005, 9.786], [-9.274, -0.012, 9.803], [-7.644, 2.654, 9.803], [-10.731, 2.652, 9.807], [-6.185, -0.009, 9.809], [-3.076, 1.81, 10.195], [-1.513, 4.434, 10.428], [-4.64, -0.893, 10.431], [-0.069, 1.763, 10.438], [-6.083, 1.765, 10.44], [-9.171, 1.759, 10.463], [-7.745, -0.903, 10.468], [-3.068, 2.592, 12.329], [-0.88, 1.594, 12.708], [-5.253, 1.592, 12.706], [-8.353, -0.981, 12.758], [-8.539, 1.681, 12.745], [-1.379, 4.284, 12.815], [-4.763, -1.05, 12.817], [-3.069, 0.472, 14.176], [-6.711, 3.026, 14.246], [-10.187, 0.369, 14.238], [-6.755, 0.32, 14.296], [-10.147, -2.356, 14.282], [-3.053, 3.121, 14.672], [-4.91, 1.705, 15.758], [-1.194, 1.689, 15.742], [-4.956, -0.933, 15.739], [-1.173, 4.383, 15.78], [-8.422, 1.69, 15.791], [-8.493, -0.974, 15.792], [-6.687, 3.04, 17.224], [-10.212, -2.298, 17.261], [-3.039, 0.371, 17.14], [-6.696, 0.367, 17.247], [-10.222, 0.371, 17.235], [-3.027, 3.031, 17.242], [-8.479, -0.963, 18.744], [-1.244, 1.701, 18.672], [-4.843, 1.703, 18.627], [-8.462, 1.7, 18.724], [-1.239, 4.365, 18.708], [-4.839, -0.957, 18.596], [-6.646, 3.04, 20.072], [-10.256, -2.294, 20.176], [-3.041, 0.367, 20.054], [-6.647, 0.368, 20.07], [-10.243, 0.369, 20.168], [-3.047, 3.04, 20.069]]}}], "notes_on_the_results": {"notes": ["the search could add or remove atoms at the chemical potentials given, as if from a reservoir, and the interface energy includes what that gained; had the two crystals been their only source, with pure elements left over, the same cells would give 2.11 J/m², or less if those elements reacted in turn"]}, "run_times": ["structure search with the learned potential PET-MAD, 5 runs (73 to 187 atoms): 531 to 1,269 s each on 16 vCPUs (AMD EPYC).", "r²SCAN relaxation in our DFT code, 4 runs (73 to 187 atoms): 186 to 382 s each on 16 vCPUs (AMD EPYC, Intel Xeon).", "r²SCAN single point in our DFT code (186 atoms): 610 s on 16 vCPUs (AMD EPYC).", "r²SCAN single point in our DFT code, 3 runs (73 to 187 atoms): 54 to 328 s each on 16 vCPUs (AMD EPYC)."]}